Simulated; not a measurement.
{"material": "amorphous Ga₀.₆Zr₀.₄O₁.₇ on Si₃Ge", "family": "amorphous insulators on silicon, germanium and other cubic channels", "design": {"channel": "Si3Ge", "host": "Ga", "guest": "Zr", "share": 0.4, "nitrogen": 0}, "what": "band alignment of amorphous Ga₀.₆Zr₀.₄O₁.₇ and Si₃Ge(001), as the mean of 10 stacks", "method": "A stack is periodic, with two abrupt interfaces on Si₃Ge(001), and has no native oxide, interlayer, hydrogen or fixed charge. The insulator has just enough extra anions to take the electrons of the faces' cut bonds. The channel is an unstrained, ordered cell of eight atoms, and not a random alloy. The insulator was melted and quenched between the faces by the learned potential PET-MAD, with every mass set to 25 u, under restraints that keep the channel whole, its back bonds free of anions, the anions apart and the film unpolarised. Then r²SCAN relaxed it for up to about eight steps at one k-point, with the channel's inner planes held, and lined up the two sides by the potentials at their atoms. The insulator's edges are medians over 6 cells of the glass alone, which PET-MAD quenched and r²SCAN relaxed. They are from PBE0 with 1/ε∞ of exact exchange, in one snapshot of PET-MAD's zero-point and 300 K vibrations. The channel's edges are HSE06's at r²SCAN's lattice, with the valence edge raised as spin–orbit coupling raises r²SCAN's. The code is our DFT code, but for the channel's lattice and spin–orbit shift and the glass's ε∞, which are VASP's. The optical permittivity is from r²SCAN in VASP.", "check_against_measurements": {"summary": "This method failed its check, against internal photoemission from one group on 12 channels and photoemission from seven groups on silicon. Between channels, a change in the insulator's conduction edge over the channel's valence edge was 0.68 eV off (root mean square), where 0.5 was allowed and predicting no change gives 0.70. A change of insulator was 0.69 eV off for electrons, against 0.64, and 0.87 for holes, against 0.92. Without silica, both were about twice as far off as predicting no change. Against internal photoemission, the conduction edges of insulators other than silica lay 0.5 eV too low on silicon, on average, and 0.5 eV too high on germanium. Barriers for holes were 0.7 eV too high on average, and Al₂O₃'s and HfO₂'s on silicon 0.9 to 2.3 eV too high. Nine of the alloy channels weren't compared, SiGe among them. The channel's gap, which the barrier for electrons subtracts, is unchecked, as are the density, the permittivity and the bonds.", "properties": {}}, "caveats": ["The potential feels no long-range field, and it sets where the ions near the interface end up, and so the interface's dipole. Melting eight pairs again in r²SCAN moved their mean barriers by up to 0.7 eV, and the standard errors leave that out.", "A stack has a gap if r²SCAN gives it over 0.3 eV at its one k-point. The others are averaged in, and the mean is unsound if they are the majority.", "By our own rule, a cell is partly crystallised if its cations' strongest Bragg peak is over half a perfect crystal's. Glassy ones have 0.15 to 0.4 of it, and some lie between.", "The hybrid's gaps of these glasses can miss those of real films by about 2 eV either way. Silica's is 9.9 eV against a measured 8.9 (Afanas'ev and Stesmans, 2000)."], "percent_of_stacks_with_a_gap": 90.0, "channel_gap_ev": 0.915, "values": {"electron_barrier_ev": 0.639, "hole_barrier_ev": 3.735, "insulator_gap_ev": 5.289, "density_g_cm3": 5.076, "optical_permittivity": 3.842}, "standard_errors_of_sampling": {"electron_barrier_ev": 0.101, "hole_barrier_ev": 0.101, "insulator_gap_ev": 0.082, "density_g_cm3": 0.072, "optical_permittivity": 0.059}, "standard_deviation_between_stacks_ev": 0.273, "with_the_glass_edges_from": {"r2scan": {"electron_barrier_ev": 0.001, "hole_barrier_ev": 2.7}, "hse06": {"electron_barrier_ev": 0.357, "hole_barrier_ev": 3.46}, "dielectric_dependent_pbe0_at_rest": {"electron_barrier_ev": 0.721, "hole_barrier_ev": 3.939}}, "partly_crystallised_but_counted_with_the_rest": {"stacks": "0 of 10", "cells_of_the_glass": "0 of 6"}, "definitions": "The barrier for holes is the channel's valence edge less the insulator's, and that for electrons is the insulator's conduction edge less the channel's. By our own rule, the glass's valence edge passes over one filled level for every 20 anions, which in oxides usually puts it 0.2 to 0.7 eV under the highest, and with nitrogen can put it further. Its conduction edge passes over up to as many empty levels that are spread over fewer than ten atoms.", "run_times": ["r²SCAN and HSE06 on the channel's crystal in our DFT code (8 atoms): 120 s on 16 vCPUs (Intel Xeon).", "melt, quench and vibrations of the glass with PET-MAD, 6 runs (108 atoms): 845 to 2,530 s each on 4 vCPUs (AMD EPYC, Intel Xeon).", "r²SCAN relaxation of the glass in our DFT code, 6 runs (108 atoms): 100 to 278 s each on 16 vCPUs (AMD EPYC, Intel Xeon).", "levels of the glass in our DFT code, once with HSE06 and twice with dielectric-dependent PBE0, 6 runs (108 atoms): 224 to 487 s each on 16 vCPUs (AMD EPYC, Intel Xeon).", "melt and quench of the insulator on the channel with PET-MAD, 10 runs (231 atoms): 734 to 1,105 s each on 16 vCPUs (AMD EPYC, Intel Xeon).", "r²SCAN relaxation of the stack in our DFT code, 10 runs (231 atoms): 172 to 431 s each on 16 vCPUs (Intel Xeon)."]}